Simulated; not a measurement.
{"formula": "AgBr", "space_group": "Fm-3m", "property": "an insulator's quasiparticle gap, as photoemission measures it", "method": {"name": "G₀W₀, starting from the crystal as relaxed in r²SCAN", "program": "dft", "settings": {"start": "PBE"}, "as_run": ["G₀W₀ from PBE, by the DFT code, on the structure that r²SCAN relaxed in the DFT code, with the screening's full dependence on frequency and without spin–orbit coupling or phonons."], "by_quantity": ["band gap, least direct gap: G₀W₀ from PBE"], "in_general": "One step of many-body perturbation theory corrects a starting functional's band edges for screened exchange and correlation. Excitons, phonons and spin–orbit coupling, which usually lower absorption edges, are left out. Started from r²SCAN it averaged 0.1 eV above 24 simple solids' measured gaps, and started from HSE06 0.3, scattering by 0.2. Those tests extrapolated the basis, where this calculation takes the DFT code's correction for it, and their errors needn't hold where compact d or f levels form a band edge. The DFT code calculates the quasiparticle levels. Our own scripts extrapolate them in k-points, apply the DFT code's correction for the incomplete basis, interpolate the corrections onto the crystal's denser bands, and for heavy atoms may estimate spin–orbit coupling from its effect in r²SCAN.", "caveats": ["One step of GW depends on its start. From PBE it usually leaves gaps too narrow, most with shallow filled d levels, or where it more than doubles PBE's gap."]}, "notes": ["G₀W₀ from PBE, by the DFT code, on the structure that r²SCAN relaxed in the DFT code, with the screening's full dependence on frequency and without spin–orbit coupling or phonons."], "caution": "Some of these results are doubtful; see the notes after them.", "structure": {"cell": {"a": 5.785}, "sites": [["Ag", "4a", 0, 0, 0], ["Br", "4b", 0.5, 0.5, 0.5]], "relaxed_in": "r²SCAN", "starting_structure": "a measured one from the Crystallography Open Database"}, "values": {"band_gap_by_G₀W₀_from_PBE_in_eV": 2.26, "least_direct_gap_by_G₀W₀_from_PBE_in_eV": 3.72, "excess_of_the_least_direct_gap_over_the_band_gap_by_G₀W₀_from_PBE_in_eV": 1.46}, "notes_on_the_results": {"notes": ["Band gap by G₀W₀: 2.26 eV, indirect, from L to Γ. The least direct gap is 3.72 eV, at Γ.", "In PBE, G₀W₀'s two edge states lie 0.68 eV apart. With bare exact exchange in place of PBE's exchange and correlation they would lie 8.8 eV apart, so screening takes back 6.5 eV. The quasiparticles' weights Z are 0.76 at the top and 0.81 at the bottom.", "Convergence: 512 k-points, with the screening and the empty bands cut off at 100 eV, give an unconverged 1.67 eV between the final edge states. Extrapolating the mesh, from 128 and 512 points, changes that by 0.00 eV. The DFT code's own correction for the incomplete basis, taken from two further runs on that finer mesh, one without it and one with it and with the program's own choice of bands and screening cutoff, changes those states' separation by +0.59 eV. The numerical error is about ±0.25 eV, mostly from the basis. That error's share from the basis isn't measured for this crystal, but is taken as 40% of the correction, and at least 0.25 eV.", "The compact d levels of Ag converge very slowly with the basis in GW, so where they form a band edge, the gap rests on the DFT code's correction for that basis, and may be off by a few tenths of an eV. Spin–orbit coupling narrows r²SCAN's gap by 0.08 eV."], "on_the_method": {"caveats": ["The compact d levels of Ag converge very slowly with the basis in GW, so where they form a band edge, the gap rests on the DFT code's correction for that basis, and may be off by a few tenths of an eV.", "The numerical error is about ±0.25 eV, mostly from the basis. That error's share from the basis isn't measured for this crystal, but is taken as 40% of the correction, and at least 0.25 eV."], "uncertainty_of_the_calculation": {"band gap": "0.25 eV"}}}, "run_times": {"this_calculation": ["G₀W₀@PBE quasiparticle energies with their ground state, 2 runs (2 atoms, 123 bands, 100 eV screening cutoff): 18 s (128 k-points) and 6.5 min (8×8×8 k-mesh) on 4 vCPUs (Intel Xeon).", "G₀W₀@PBE quasiparticle energies without the basis correction, with their ground state (2 atoms, 8×8×8 k-mesh, 123 bands, 100 eV screening cutoff): 47 s on 4 vCPUs (Intel Xeon).", "G₀W₀@PBE quasiparticle energies with the basis correction, with their ground state (2 atoms, 8×8×8 k-mesh, 86 bands, 100 eV screening cutoff): 39 s on 4 vCPUs (Intel Xeon).", "r²SCAN single point with band energies, 2 runs (2 atoms, 6×6×6 k-mesh): 1 s (bands at 10 k-points) and 1 s (bands at 1 k-point) on 4 vCPUs (Intel Xeon).", "r²SCAN+SOC single point with band energies (2 atoms, 6×6×6 k-mesh, with a search for the band edges over many further k-points): 7 s on 4 vCPUs (Intel Xeon).", "Together these used 34 vCPU-minutes."]}}